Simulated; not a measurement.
{"formula": "GeSi3", "space_group": "P-4m2", "property": "a dopant's or impurity's charge states, levels and formation energy", "of": {"defect": "interstitial Pt"}, "series": ["Guests between the atoms in GeSi3 (P-4m2)", "Pt between the atoms in different crystals"], "results": {"r²SCAN": {"method": {"name": "r²SCAN supercell at one k-point, searched from several starting structures in PBEsol, corrected for its size, and set against HSE06's band edges, with the energies of the states that are stable or nearly so from a larger supercell of 96 atoms at four k-points", "program": "VASP 6.6.1 for the supercells and the alignment of the band edges, and our DFT code for the host's permittivities, gap in HSE06 and competing phases, with our own scripts for the search, the relaxations and the size correction", "known_error": "As it's run here, against 10 measured levels of interstitials (all in Si or Ge), this method was 0.08 eV off on average, or 7% of the gap (18% at worst), where guessing mid-gap is 27% off. Any that it didn't find in the gap (2) count as at its edge. That passed our mark. As it's run here, against 33 measured levels of 4d and 5d metals on a site (21 in Si or Ge), this method was 0.18 eV off on average, or 14% of the gap (35% at worst), and mostly too high, where guessing mid-gap is 26% off. Any that it didn't find in the gap (5) count as at its edge. That passed our mark. For impurities of all sorts it missed our pass mark in Ge, since it lacked over a fifth of the levels and it often mistook the change from one guest to another: 29 levels were 24% of the gap off on average, and mostly too high. The tests of the method as it's run here weren't blind: the calculation, and our rules for which values count, were refined after results on those cases had been seen, though nothing was fitted to them. Formation energies were checked only for 8 interstitial 3d metals in Si, and were 0.43 eV (16%) from measured ones on average, and mostly too low.", "formation_energies": "They are VASP's, all lowered by 0.03 eV, which is our DFT code's difference from it on single points at a charge of 0, each with its own elements. That is because VASP's PAW files here are lighter."}, "values": {"host_band_gap_in_HSE06_eV": 0.92, "stable_charges": [0], "further_charges_may_be_stable": true, "transition_levels": [], "formation_energy_with_fermi_level_at_valence_band_top_eV": {"+2": 3.0, "+1": 2.67, "0": 2.61, "-1": 3.94}, "formation_energy_with_fermi_level_in_mid_gap_eV": 2.61, "growth_for_these_energies": {"favours_the_defect": "most", "chemical_potentials_from_elements_at_0_K_eV": {"Pt": -1.38}, "in_equilibrium_with": ["the phases into which the crystal would decompose, in its place", "elemental Si", "solid PtSi from the Materials Project"]}}, "bader_charges": {"method": "Bader's partition of r²SCAN's density in our DFT code, on VASP's structures and spins, in units of e. They are usually much smaller than formal charges.", "doubt": "For this defect, or for many in silicon, our DFT code warned of the partition, or left some electrons in basins without a nucleus. So all these charges may be far off.", "by_the_cell's_charge": {"0": {"guest": -1.37, "nearest_neighbours": [{"element": "Ge", "count": 1, "mean_charge": -0.33, "in_the_perfect_crystal": -0.38}, {"element": "Si", "count": 5, "mean_charge": 0.25, "in_the_perfect_crystal": 0.12}]}}}, "second_code": {"method": "Our DFT code repeated the stable states in r²SCAN as single points on VASP's structures and spins, with its own PAW files and its own energies of the elements. It then searched each for a lower electronic state, with the spin free and the atoms held. The structures, the band edges, any change in a larger supercell and any hydrogen-like estimate are taken from the first calculation, so those aren't checked.", "formation_energy_from_the_elements_in_mid_gap": {"VASP_eV": 1.26, "dft_eV": 1.23, "difference_as_percent": -2.2}, "search_by_charge": {"0": "It found no state more than 0.05 eV lower."}}}, "HSE06": {"method": {"name": "HSE06 supercell at one k-point, with the atoms relaxed from where r²SCAN left them after a search in PBEsol, and corrected for its size, with r²SCAN's changes of energy in a larger supercell of 96 atoms at four k-points", "program": "Our DFT code, after the semilocal runs in VASP 6.6.1, with our own scripts for the search, the relaxations and the size correction", "known_error": "As it's run here, against 9 measured levels of interstitials (all in Si or Ge), this method was 0.13 eV off on average, or 12% of the gap (28% at worst), where guessing mid-gap is 26% off. Any that it didn't find in the gap (2) count as at its edge. That missed our pass mark, since it lacked over a fifth of the levels. It gave no value for 1 more. As it's run here, against 33 measured levels of 4d and 5d metals on a site (21 in Si or Ge), this method was 0.12 eV off on average, or 10% of the gap (32% at worst), and mostly too high, where guessing mid-gap is 26% off. Any that it didn't find in the gap (6) count as at its edge. That passed our mark. For impurities of all sorts it missed our pass mark in Ge, since it lacked over a fifth of the levels and it often mistook the change from one guest to another: 30 levels were 24% of the gap off on average, and mostly too high. The tests of the method as it's run here weren't blind: the calculation, and our rules for which values count, were refined after results on those cases had been seen, though nothing was fitted to them."}, "values": {"host_band_gap_eV": 0.91, "stable_charges": [0], "further_charges_may_be_stable": true, "transition_levels": []}}, "DD-RSH-CAM": {"method": {"name": "DD-RSH-CAM supercell at one k-point, with the atoms relaxed from where r²SCAN left them after a search in PBEsol, and corrected for its size, with r²SCAN's changes of energy in a larger supercell of 96 atoms at four k-points", "program": "Our DFT code, after the semilocal runs in VASP 6.6.1, with our own scripts for the search, the relaxations and the size correction", "known_error": "As it's run here, against 9 measured levels of interstitials (all in Si or Ge), this method was 0.23 eV off on average, or 20% of the gap (54% at worst), and mostly too high, where guessing mid-gap is 26% off. Any that it didn't find in the gap (2) count as at its edge. That missed our pass mark, since it lacked over a fifth of the levels. It gave no value for 1 more. As it's run here, against 31 measured levels of 4d and 5d metals on a site (21 in Si or Ge), this method was 0.17 eV off on average, or 13% of the gap (32% at worst), and mostly too high, where guessing mid-gap is 25% off. Any that it didn't find in the gap (6) count as at its edge. That passed our mark. It gave no value for 2 more. For impurities of all sorts it missed our pass mark in Ge, since it lacked over a fifth of the levels and it often mistook the change from one guest to another: 30 levels were 23% of the gap off on average, and mostly too high. The tests of the method as it's run here weren't blind: the calculation, and our rules for which values count, were refined after results on those cases had been seen, though nothing was fitted to them."}, "values": {"host_band_gap_eV": 0.86, "stable_charges": [0], "further_charges_may_be_stable": true, "transition_levels": []}}}, "agreement": "The functionals r²SCAN, HSE06 and DD-RSH-CAM agree that this defect stays neutral, with no donor or acceptor level. Further charges may be stable in each. These results aren't independent: the hybrids start from r²SCAN's structures and spins, or from each other's, and try no other charge, and r²SCAN takes HSE06's band edges.", "formation_energy_from_the_elements_in_mid_gap": {"about": "The guest comes from its element at 0 K, and any atom that it replaces returns to its own, so no compound limits their chemical potentials. The Fermi level is in the middle of HSE06's gap, and each method has its own lowest charge there. The elements have r²SCAN's structures and magnetic orders in each method, but for weak moments and moves worth under 0.05 eV, and any change that r²SCAN found in a larger supercell is added in each. Unless it's noted otherwise, the r²SCAN and rev-vdW-DF2 values are VASP's, shifted by our DFT code's difference from it on single points in r²SCAN. The HSE06 value comes from the same code and supercells as its levels, with no dispersion forces. The rev-vdW-DF2 value comes from single points in VASP on r²SCAN's structures and spins, at each charge within 0.5 eV of the lowest in r²SCAN. HSE06's and rev-vdW-DF2's formation energies haven't been checked against measurements. HSE06's value rests on elemental Pt, and a hybrid is poorly suited to a metal with partly filled d bands.", "r²SCAN": {"program": "VASP, shifted towards our DFT code", "charge": 0, "energy_eV": 1.23}, "HSE06": {"program": "our DFT code", "charge": 0, "energy_eV": 1.03, "by_charge_with_fermi_level_at_valence_band_top_eV": {"0": 1.03}}, "rev-vdW-DF2": {"program": "VASP, shifted towards our DFT code", "charge": 0, "energy_eV": 1.38}, "agreement": {"on_the_sign": "they agree", "spread_eV": 0.35, "spread_as_percent_of_the_mean_size": 29}}, "explaining_quantities": {"about": "These are for the first supercell, and the charges that came out stable, except those whose energy is only an estimate. Each functional relaxes from the last one's structure, and stops once it's predicted to gain under 8 meV more (16 in r²SCAN, after its first step), so distances may be a few hundredths of an Å off its own minimum, or still the last one's. One k-point can split bonds that should be equal, by as much as 6% for a soft centre in a narrow gap, and so a splitting of that size doesn't show a real distortion. A guest's move off its site may be false too. Orbitals are Kohn–Sham ones at the supercell's one k-point, which misses the band edges, and count from that functional's own valence-band top with no correction for the cell's charge, so they aren't transition levels. The nearest atoms needn't all be bonded.", "host_band_edges_on_r²SCAN's_structure_with_the_mean_potentials_aligned": {"r²SCAN": {"valence_band_top_eV": 0.0, "conduction_band_bottom_eV": 0.57}, "HSE06": {"valence_band_top_eV": -0.23, "conduction_band_bottom_eV": 0.69}}, "host_static_permittivity_in_r²SCAN_principal_values": [12.4, 12.4, 12.4], "r²SCAN": {"moments_and_shares": "within VASP's atomic spheres", "by_charge": {"0": {"no_atom_moved_in_this_functional": true, "nearest_atoms_Å": {"Si": [2.36, 2.39, 2.4, 2.4, 2.42], "Ge": [2.55]}, "largest_move_of_a_host_atom_Å": 0.2, "the_cell's_moment_μB": 0, "highest_filled_orbital": {"eV": 0.09, "percent_on_the_guest": 11}, "lowest_empty_orbital": {"eV": 0.91, "percent_on_the_guest": 21}}}}, "HSE06": {"moments_and_shares": "Hirshfeld's and Voronoi's, in our DFT code", "by_charge": {"+1": {"is_settled": false, "nearest_atoms_Å": {"Si": [2.34, 2.38, 2.41, 2.43, 2.44], "Ge": [2.52]}, "largest_move_of_a_host_atom_Å": 0.2, "the_cell's_moment_μB": 1, "moment_on_the_guest_μB": 0.09, "highest_filled_orbital": {"eV": 0.1, "percent_on_the_guest": 5}, "lowest_empty_orbital": {"eV": 0.55, "percent_on_the_guest": 7}}, "0": {"nearest_atoms_Å": {"Si": [2.35, 2.39, 2.39, 2.4, 2.42], "Ge": [2.54]}, "largest_move_of_a_host_atom_Å": 0.2, "the_cell's_moment_μB": 0, "highest_filled_orbital": {"eV": 0.08, "percent_on_the_guest": 5}, "lowest_empty_orbital": {"eV": 1.31, "percent_on_the_guest": 6}}}}, "DD-RSH-CAM": {"moments_and_shares": "Hirshfeld's and Voronoi's, in our DFT code", "by_charge": {"+1": {"is_settled": false, "nearest_atoms_Å": {"Si": [2.34, 2.38, 2.41, 2.42, 2.43], "Ge": [2.52]}, "largest_move_of_a_host_atom_Å": 0.2, "the_cell's_moment_μB": 1, "moment_on_the_guest_μB": 0.08, "highest_filled_orbital": {"eV": 0.08, "percent_on_the_guest": 5}, "lowest_empty_orbital": {"eV": 0.57, "percent_on_the_guest": 6}}, "0": {"nearest_atoms_Å": {"Si": [2.35, 2.39, 2.39, 2.4, 2.42], "Ge": [2.54]}, "largest_move_of_a_host_atom_Å": 0.19, "the_cell's_moment_μB": 0, "highest_filled_orbital": {"eV": 0.06, "percent_on_the_guest": 5}, "lowest_empty_orbital": {"eV": 1.26, "percent_on_the_guest": 6}}}}}, "structure": {"host": {"relaxed_in": "r²SCAN", "relaxed_by": "our DFT code", "cell": {"a": 3.886, "c": 5.493}, "sites": [["Ge", "1a", 0, 0, 0], ["Si", "1c", 0.5, 0.5, 0.5], ["Si", "2g", 0, 0.5, 0.2549]], "starting_structure": "an ordered model of a disordered alloy, made by putting other elements into a structure from the Materials Project or the Crystallography Open Database and relaxing it with the learned potential PET-OMat"}, "defect_in_r²SCAN": {"supercell_vectors_Å": [[-3.886, -7.771, -5.493], [3.886, -7.771, 5.493], [-7.771, 3.886, 5.493]], "the_16_nearest_atoms_from_the_guest_by_charge_Å": {"0": [["Si", -1.12, 0.01, 2.08], ["Si", 0.94, 2.03, -0.85], ["Si", -1.1, -2.05, 0.58], ["Si", -1.13, 2.03, 0.62], ["Si", 0.94, -2.05, -0.87], ["Ge", 0.94, -0.03, -2.37], ["Si", 2.78, -0.01, 1.85], ["Si", 2.84, 1.95, 0.53], ["Ge", 0.9, 0.0, 3.37], ["Si", 2.84, -1.97, 0.53], ["Si", -3.01, 1.95, -0.79], ["Ge", -2.97, -0.02, -2.16], ["Si", -3.0, -1.98, -0.79], ["Si", -1.08, -0.03, -3.65], ["Si", -1.0, 3.91, 1.94], ["Si", -1.02, -3.91, 1.94]]}}}, "notes": {"on all the methods": ["Charges from +4 to −2 were calculated, in a supercell of 48 atoms whose images lie 10.3 Å apart. There, at one mean-value k-point, away from Γ, VASP relaxed 93 defect structures with PBEsol, and then, with r²SCAN, the best at each charge that the defect held. A relaxation stops, often at its first step in the second functional, once it is predicted to gain under 4 meV more in the first or 8 meV in the second (16 after its first step), and that gain is counted. One that runs out of steps may have up to 50 meV left. The size correction (after Kumagai and Oba) uses a static permittivity of 12.4. Of the structures in PBEsol, 48 began from random places, at charges of +2, +1, 0 and −1, and one of these came to no usable end. Where PBEsol left other forms near the best there, the lowest few were relaxed in r²SCAN too. Last, two in PBEsol began from the best structure of a nearby charge. That stage, with its finds carried to nearby charges, lowered the first supercell's own state by 0.19 eV at 0, 0.16 eV at −1 and 0.16 eV at −2.", "Only its likeliest places and some random ones were calculated, so a lower one may have been missed.", "A guest that takes a host atom's site, and leaves that atom between the others, can count as this defect too, but the search often misses such forms. The values aren't compared with those of the two as separate defects, which may cost less.", "Only the nearest neighbours are listed, so longer bonds may be left out.", "Every value leaves out spin–orbit coupling, which in r²SCAN narrows the host's gap by 0.04 eV (7%). It is strong in the 5d shell of Pt, so any level or spin that involves that shell is less sure.", "The host was relaxed with its symmetry kept. On a coarser k-mesh that both codes took, VASP's gap with the supercell's PAW files differs from our DFT code's in HSE06 by +0.010 eV (+1.1%), and in DD-RSH-CAM by +0.031 eV (+3.5%).", "DD-RSH-CAM's share of exact exchange comes from the electronic permittivity in r²SCAN, and wasn't made self-consistent. Fitted to the screening in the random-phase approximation on r²SCAN's bands, its inverse range is 1.23 Å⁻¹.", "The search can still miss a lower structure. In 91 settled defects of a random sample, twelve further random starting structures at each charge that they held lowered the least energy at some Fermi level by over 0.1 eV in 11, in r²SCAN's first supercell. The median of those falls was 0.4 eV (17% of the gap), and the largest 1.9 eV. Counting unstable charges too, 27 of 424 states fell by over 0.1 eV. This record's values include no such further random structures.", "At a charge of 0, −1 and −2, the stage with random starts replaced the search's earlier state, for a gain of under 0.5 eV. That earlier state didn't go on to any larger supercell or hybrid, where it could be the lower. ", "To scale any error here, 0.1 eV is 11% of this crystal's gap in HSE06. The tests and other runs of ours that the methods' notes cite mostly used earlier builds of the programs."], "on r²SCAN": ["Aligned by the mean electrostatic potential, HSE06's valence-band top lies 0.23 eV below r²SCAN's, and its conduction-band bottom 0.12 eV above r²SCAN's, whose gap is 0.57 eV with the supercell's settings. Unless it is said below, a deep level stays put while those edges move, so its depth changes by that edge's shift.", "With r²SCAN, VASP also relaxed the states that are stable or nearly so in a larger supercell, of 96 atoms whose images lie 13.5 Å apart, and corrected them likewise. That changed their energies by +0.38 eV at +2, +0.21 eV at +1 and +0.06 eV at 0. In that cell they and the perfect crystal were last relaxed with four k-points in place of one, which by itself changed their energies by up to 0.09 eV, except that a state with a trapped or a widely spread carrier kept one, and takes that change from a state without it. The results include those changes, while the structures are the first cell's. Any other charge takes the change of the nearest one that was repeated. Counting from the valence-band top, the first cell alone gave no level in the gap.", "The defect is neutral at every Fermi level, with no level in the gap. No positive state was found to be stable in the gap (though the crossing (+1/0) lies only 0.06 eV inside the valence band). No negative state was found to be stable in the gap (though the crossing (0/−1) lies only 0.41 eV inside the conduction band).", "At a charge of 0, it has 5 Si at 2.36 to 2.42 Å and 1 Ge at 2.55 Å.", "These energies put the crystal 8 meV per atom above its competing phases of other formulas, which is within the functional's error, so it is taken as level with them, which narrows the chemical potentials' range or fixes them. From its element at 0 K, whatever else that would form, it costs 1.38 eV less.", "Where Pt has a partly filled d or f shell, its levels are less sure, since r²SCAN misplaces such a shell. At a charge of +1 the defect misses being stable only because an empty level with a wide orbital is taken to move with the valence-band top. If that level is really the defect's own, the defect may turn positive in the gap after all.", "With the Fermi level at the valence-band top, the formation energy is 5.58 eV at a charge of +4, 3.97 eV at +3 and 5.49 eV at −2. By these runs those charges are never stable, and in a larger cell the defect may not keep them.", "At a charge of +2, +1 and −1, where it isn't stable, the last carriers may be the band's own, which only so small a cell holds near the defect.", "The chemical potentials rest on energies at 0 K in r²SCAN, by our DFT code, of the elements, the host and any competing phases, each relaxed within its symmetry and searched for lower magnetic states in small cells. Those phases were picked from lists of known and predicted crystals by earlier calculations and learned potentials' estimates, so one may have been missed. Unmeasured cells that seem to be only the host with a little of the guest weren't counted."], "on HSE06": ["Our DFT code then relaxed the perfect cell and seven of the defect's structures in HSE06, on the same lattice. The perfect cell's atoms hardly moved. The valence-band top and the gap of 0.91 eV are HSE06's by our DFT code for the crystal's own cell, whose atoms were relaxed likewise, but on a k-mesh and with its symmetry kept. That narrowed the gap by 0.01 eV.", "A carrier is widely spread in the hybrid. In so small a cell such a hole's exchange with itself and the size correction tend to make its level too deep, and it may really be shallow. The levels beside a charge of +1 aren't settled.", "A charge of +1 isn't counted, since its last carriers are probably the band's own, which only so small a cell holds near the defect.", "At each structure's end our DFT code searched for a lower electronic state, with the net spin free. The atoms were held in that search, so it can miss a state that is lower only once they have moved. For the states that count it found none more than 0.03 eV lower.", "With r²SCAN, VASP also relaxed the states that are stable or nearly so in a larger supercell, of 96 atoms whose images lie 13.5 Å apart, and corrected them likewise. That changed their energies by +0.38 eV at +2, +0.21 eV at +1 and +0.06 eV at 0. In that cell they and the perfect crystal were last relaxed with four k-points in place of one, which by itself changed their energies by up to 0.09 eV, except that a state with a trapped or a widely spread carrier kept one, and takes that change from a state without it. HSE06 wasn't run in that cell, and its energies at those charges are given the same changes. Any other charge takes the change of the nearest one that was repeated.", "As the Fermi level rises through the gap, the defect's charge seems to go from +1 to 0. (+1/0) isn't settled, and came out 0.06 eV above the valence-band top and 0.85 eV below the conduction-band bottom. No negative state was found to be stable in the gap (though the crossing (0/−1) lies only 0.35 eV inside the conduction band).", "Counting from the valence-band top, the study from r²SCAN's energies, in HSE06's gap of 0.92 eV on r²SCAN's structure, has no level in the gap.", "At a charge of +1, with one unpaired electron and 30% of the atoms' spin on one Ge, one Si and one Pt, it has 5 Si at 2.34 to 2.44 Å and 1 Ge at 2.52 Å. At a charge of 0, it has 5 Si at 2.35 to 2.42 Å and 1 Ge at 2.54 Å.", "The defect's own relaxation in HSE06 gained 0.02 eV at +4, 0.01 eV at +3, 0.01 eV at +2, 0.01 eV at +1, 0.01 eV at 0, 0.00 eV at −1 and 0.01 eV at −2. At a charge of +1 a carrier has a wide orbital, which in so small a cell gains up to 0.13 eV too much by exchange with itself, so it may be bound that much less.", "Where Pt has a partly filled d or f shell, its levels are less sure, since its starting structures and spins come from semilocal functionals, and a hybrid too can misplace such a shell."], "on DD-RSH-CAM": ["Our DFT code then relaxed the perfect cell and seven of the defect's structures in DD-RSH-CAM, on the same lattice. The perfect cell's atoms hardly moved. The valence-band top and the gap of 0.86 eV are DD-RSH-CAM's by our DFT code for the crystal's own cell, whose atoms were relaxed likewise, but on a k-mesh and with its symmetry kept. That narrowed the gap by 0.03 eV. DD-RSH-CAM's share of exact exchange falls from 100% at short range to 8% at long range, which is the inverse of the crystal's electronic permittivity, and is half way between at 0.4 Å.", "A carrier is widely spread in the hybrid. In so small a cell such a hole's exchange with itself and the size correction tend to make its level too deep, and it may really be shallow. The levels beside a charge of +1 aren't settled.", "A charge of +1 isn't counted, since its last carriers are probably the band's own, which only so small a cell holds near the defect.", "At each structure's end our DFT code searched for a lower electronic state, with the net spin free. The atoms were held in that search, so it can miss a state that is lower only once they have moved. For the states that count it found none more than 0.03 eV lower.", "With r²SCAN, VASP also relaxed the states that are stable or nearly so in a larger supercell, of 96 atoms whose images lie 13.5 Å apart, and corrected them likewise. That changed their energies by +0.38 eV at +2, +0.21 eV at +1 and +0.06 eV at 0. In that cell they and the perfect crystal were last relaxed with four k-points in place of one, which by itself changed their energies by up to 0.09 eV, except that a state with a trapped or a widely spread carrier kept one, and takes that change from a state without it. DD-RSH-CAM wasn't run in that cell, and its energies at those charges are given the same changes. Any other charge takes the change of the nearest one that was repeated.", "As the Fermi level rises through the gap, the defect's charge seems to go from +1 to 0. (+1/0) isn't settled, and came out 0.06 eV above the valence-band top and 0.81 eV below the conduction-band bottom. No negative state was found to be stable in the gap (though the crossing (0/−1) lies only 0.32 eV inside the conduction band).", "Counting from the valence-band top, the study from r²SCAN's energies, in HSE06's gap of 0.9 eV, has no level in the gap.", "At a charge of +1, with one unpaired electron, it has 5 Si at 2.34 to 2.43 Å and 1 Ge at 2.52 Å. At a charge of 0, it has 5 Si at 2.35 to 2.42 Å and 1 Ge at 2.54 Å.", "The defect's own relaxation in DD-RSH-CAM gained 0.01 eV at +4, 0.00 eV at +3, 0.01 eV at +2, 0.01 eV at +1, 0.00 eV at 0, 0.01 eV at −1 and 0.01 eV at −2. At a charge of +1 a carrier has a wide orbital, which in so small a cell gains up to 0.16 eV too much by exchange with itself, so it may be bound that much less.", "Where Pt has a partly filled d or f shell, its levels are less sure, since its starting structures and spins come from semilocal functionals, and a hybrid too can misplace such a shell."]}, "run_times": ["HSE06 single point, with a search for lower states, in our DFT code (48 atoms): 103 s on 8 vCPUs (Intel Xeon).", "HSE06 relaxation, with a search for lower states, in our DFT code, 8 runs (48 to 49 atoms): 100 to 821 s each on 8 vCPUs (AMD EPYC, Intel Xeon).", "HSE06 band edges of the host in our DFT code, 2 runs (4 atoms): 7 to 33 s each on 16 vCPUs (Intel Xeon).", "HSE06 relaxation of the host's own cell in our DFT code (4 atoms): 11 s on 8 vCPUs (Intel Xeon).", "DD-RSH-CAM single point, with a search for lower states, in our DFT code (48 atoms): 131 s on 8 vCPUs (Intel Xeon).", "DD-RSH-CAM relaxation, with a search for lower states, in our DFT code, 8 runs (48 to 49 atoms): 64 to 549 s each on 8 vCPUs (AMD EPYC, Intel Xeon).", "DD-RSH-CAM band edges of the host in our DFT code, 2 runs (4 atoms): 8 to 38 s each on 16 vCPUs (Intel Xeon).", "DD-RSH-CAM relaxation of the host's own cell in our DFT code (4 atoms): 11 s on 8 vCPUs (AMD EPYC).", "HSE06 single point of a reference in our DFT code (1 atoms): 9 s on 8 vCPUs (AMD EPYC).", "r²SCAN single point, with a search for lower states, in our DFT code, 2 runs (48 to 49 atoms): 34 to 58 s each on 8 vCPUs (AMD EPYC).", "r²SCAN single point of a reference in our DFT code (1 atoms): 3 s on 8 vCPUs (AMD EPYC)."]}